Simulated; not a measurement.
{"material": "amorphous Lu₀.₇Hf₀.₃O₁.₆₅ on 4H-SiC", "family": "amorphous insulators on GaN and silicon carbide", "design": {"channel": "4H-SiC", "host": "Lu", "guest": "Hf", "share": 0.3, "nitrogen": 0}, "what": "one periodic stack of amorphous Lu₀.₇Hf₀.₃O₁.₆₅ and 4H-SiC(0001), with two interfaces", "formula": "Hf10Lu24C120H24O68Si120", "method": "Quenched from the melt with the learned potential PET-MAD, and partly relaxed in r²SCAN with the channel's inner planes held. The barriers use this stack's line-up, HSE06 edges for the channel, and dielectric-dependent PBE0 edges for the vibrating glass. The channel is two mirrored halves, whose backs are capped with hydrogen and face each other across a gap.", "check_against_measurements": {"summary": "Barriers for holes were compared with 18 photoemission values from three groups, mostly of simple oxides on GaN. A change of insulator within one group's values was 0.63 eV off, against 1.03 eV for predicting no change, but among the metal oxides alone it was hardly better than predicting no change. Barriers for electrons failed the same check (1.6 eV off, no better than no change), and oxynitrides, the interface's own dipole and the other properties are unchecked.", "properties": {"barrier for holes": {"bar": "missed, with an error in a change of 0.63 eV, where 0.5 was allowed and predicting no change gives 1.03", "least_change_taken_as_resolved": "0.65 eV"}}, "failed": {"barrier for electrons": "an error in a change of 1.63 eV, against a bar of 0.50 and 1.60 for predicting no change"}}, "known_limit": "Against 12 measured cases on GaN and SiC, ten of this method's conduction edges were within about 0.8 eV, as often high as low. MgO's was about 3 eV too low, and that of an oxide of Al and Ti 1.5 eV too high. So a change in the barrier for electrons between insulators was no better than predicting none.", "caveats": ["By our own rule, a cell is partly crystallised if its cations' strongest Bragg peak is over half a perfect crystal's. Glassy ones have 0.15 to 0.4 of it, and some lie between.", "The hybrid's gaps of these glasses can miss those of real films by about 2 eV either way. Silica's is 9.9 eV against a measured 8.9 (Afanas'ev and Stesmans, 2000), and MgO's barriers on GaN are 2.3 eV for holes and 0.1 for electrons, against a measured 1.2 and 2.8 (Supardan and colleagues, 2019)."], "quench_ps": 13.8, "partly_crystallised": false, "strongest_bragg_peak_of_the_cations": 0.288, "barriers_ev": {"electrons": 0.659, "holes": 2.0}, "r2scan_gap_at_one_k_point_ev": 2.996, "largest_force_left_ev_angstrom": 0.057, "structure_from_learned_potential": {"lattice_angstrom": [[9.228, 5.328, 0.0], [-9.228, 5.328, 0.0], [0.0, 0.0, 44.123]], "sites_fractional": [["Si", 0.0055, 0.4984, 0.6209], ["Si", 0.1681, 0.8336, 0.6206], ["Si", 0.0089, 0.0054, 0.6199], ["Si", 0.1702, 0.3343, 0.6221], ["Si", 0.3368, 0.6694, 0.6216], ["Si", 0.3362, 0.1692, 0.6199], ["Si", 0.5027, 0.5044, 0.6216], ["Si", 0.6647, 0.8336, 0.6215], ["Si", 0.5005, 0.0032, 0.6206], ["Si", 0.6678, 0.3368, 0.6215], ["Si", 0.8359, 0.676, 0.6217], ["Si", 0.8351, 0.1684, 0.6208], ["C", 0.1692, 0.6674, 0.6071], ["C", 0.3337, 0.0008, 0.6065], ["C", 0.1715, 0.171, 0.6059], ["C", 0.3354, 0.5025, 0.6075], ["C", 0.5009, 0.8363, 0.6069], ["C", 0.5033, 0.3373, 0.6071], ["C", 0.6679, 0.6696, 0.6068], ["C", 0.8355, 0.0008, 0.6079], ["C", 0.6686, 0.1704, 0.6071], ["C", 0.8367, 0.5043, 0.6088], ["C", 0.0034, 0.836, 0.6064], ["C", 0.0022, 0.3322, 0.6066], ["Si", 0.1672, 0.6667, 0.5641], ["Si", 0.3331, 0.9999, 0.5638], ["Si", 0.1674, 0.1677, 0.5637], ["Si", 0.3336, 0.5004, 0.5644], ["Si", 0.5, 0.8336, 0.5641], ["Si", 0.5007, 0.3343, 0.5641], ["Si", 0.6667, 0.6671, 0.5641], ["Si", 0.8335, 1.0, 0.5643], ["Si", 0.667, 0.1676, 0.564], ["Si", 0.8337, 0.5007, 0.5647], ["Si", 0.0004, 0.8336, 0.5638], ["Si", 0.0004, 0.3329, 0.564], ["C", 0.1667, 0.5, 0.5499], ["C", 0.3333, 0.8333, 0.5499], ["C", 0.1667, 1.0, 0.5499], ["C", 0.3333, 0.3333, 0.5499], ["C", 0.5, 0.6667, 0.5499], ["C", 0.5, 0.1667, 0.5499], ["C", 0.6667, 0.5, 0.5499], ["C", 0.8333, 0.8333, 0.5499], ["C", 0.6667, 1.0, 0.5499], ["C", 0.8333, 0.3333, 0.5499], ["C", 0.0, 0.6667, 0.5499], ["C", 0.0, 0.1667, 0.5499], ["Si", 0.1667, 0.5, 0.507], ["Si", 0.3333, 0.8333, 0.507], ["Si", 0.1667, 1.0, 0.507], ["Si", 0.3333, 0.3333, 0.507], ["Si", 0.5, 0.6667, 0.507], ["Si", 0.5, 0.1667, 0.507], ["Si", 0.6667, 0.5, 0.507], ["Si", 0.8333, 0.8333, 0.507], ["Si", 0.6667, 1.0, 0.507], ["Si", 0.8333, 0.3333, 0.507], ["Si", 0.0, 0.6667, 0.507], ["Si", 0.0, 0.1667, 0.507], ["C", 0.1667, 0.6667, 0.4927], ["C", 0.3333, 0.0, 0.4927], ["C", 0.1667, 0.1667, 0.4927], ["C", 0.3333, 0.5, 0.4927], ["C", 0.5, 0.8333, 0.4927], ["C", 0.5, 0.3333, 0.4927], ["C", 0.6667, 0.6667, 0.4927], ["C", 0.8333, 0.0, 0.4927], ["C", 0.6667, 0.1667, 0.4927], ["C", 0.8333, 0.5, 0.4927], ["C", 0.0, 0.8333, 0.4927], ["C", 0.0, 0.3333, 0.4927], ["Si", 0.1667, 0.6667, 0.4499], ["Si", 0.3333, 0.0, 0.4499], ["Si", 0.1667, 0.1667, 0.4499], ["Si", 0.3333, 0.5, 0.4499], ["Si", 0.5, 0.8333, 0.4499], ["Si", 0.5, 0.3333, 0.4499], ["Si", 0.6667, 0.6667, 0.4499], ["Si", 0.8333, 0.0, 0.4499], ["Si", 0.6667, 0.1667, 0.4499], ["Si", 0.8333, 0.5, 0.4499], ["Si", 0.0, 0.8333, 0.4499], ["Si", 0.0, 0.3333, 0.4499], ["C", 1.0, 0.5, 0.4357], ["C", 0.1667, 0.8333, 0.4357], ["C", 0.0, 0.0, 0.4357], ["C", 0.1667, 0.3333, 0.4357], ["C", 0.3333, 0.6667, 0.4357], ["C", 0.3333, 0.1667, 0.4357], ["C", 0.5, 0.5, 0.4357], ["C", 0.6667, 0.8333, 0.4357], ["C", 0.5, 1.0, 0.4357], ["C", 0.6667, 0.3333, 0.4357], ["C", 0.8333, 0.6667, 0.4357], ["C", 0.8333, 0.1667, 0.4357], ["Si", 1.0, 0.5, 0.3928], ["Si", 0.1667, 0.8333, 0.3928], ["Si", 0.0, 0.0, 0.3928], ["Si", 0.1667, 0.3333, 0.3928], ["Si", 0.3333, 0.6667, 0.3928], ["Si", 0.3333, 0.1667, 0.3928], ["Si", 0.5, 0.5, 0.3928], ["Si", 0.6667, 0.8333, 0.3928], ["Si", 0.5, 1.0, 0.3928], ["Si", 0.6667, 0.3333, 0.3928], ["Si", 0.8333, 0.6667, 0.3928], ["Si", 0.8333, 0.1667, 0.3928], ["C", 0.1667, 0.6667, 0.3785], ["C", 0.3333, 0.0, 0.3785], ["C", 0.1667, 0.1667, 0.3785], ["C", 0.3333, 0.5, 0.3785], ["C", 0.5, 0.8333, 0.3785], ["C", 0.5, 0.3333, 0.3785], ["C", 0.6667, 0.6667, 0.3785], ["C", 0.8333, 0.0, 0.3785], ["C", 0.6667, 0.1667, 0.3785], ["C", 0.8333, 0.5, 0.3785], ["C", 0.0, 0.8333, 0.3785], ["C", 0.0, 0.3333, 0.3785], ["H", 0.1667, 0.6667, 0.3543], ["H", 0.3333, 0.0, 0.3543], ["H", 0.1667, 0.1667, 0.3543], ["H", 0.3333, 0.5, 0.3543], ["H", 0.5, 0.8333, 0.3543], ["H", 0.5, 0.3333, 0.3543], ["H", 0.6667, 0.6667, 0.3543], ["H", 0.8333, 0.0, 0.3543], ["H", 0.6667, 0.1667, 0.3543], ["H", 0.8333, 0.5, 0.3543], ["H", 0.0, 0.8333, 0.3543], ["H", 0.0, 0.3333, 0.3543], ["Si", 0.9913, 0.4915, 0.999], ["Si", 0.1588, 0.8267, 0.9992], ["Si", 0.994, 0.9925, 0.0012], ["Si", 0.163, 0.3315, 0.0005], ["Si", 0.3253, 0.6596, 0.0005], ["Si", 0.3301, 0.1623, 0.9988], ["Si", 0.4936, 0.4962, 0.9992], ["Si", 0.6559, 0.8273, 0.0009], ["Si", 0.4935, 0.9942, 0.9982], ["Si", 0.6617, 0.3315, 0.0015], ["Si", 0.8274, 0.6638, 0.0013], ["Si", 0.83, 0.159, 0.0004], ["C", 0.1587, 0.66, 0.0135], ["C", 0.3285, 0.9951, 0.013], ["C", 0.1628, 0.1626, 0.0134], ["C", 0.329, 0.4965, 0.0146], ["C", 0.4913, 0.8292, 0.0144], ["C", 0.4941, 0.3294, 0.0142], ["C", 0.6604, 0.6629, 0.0144], ["C", 0.8274, 0.9931, 0.0146], ["C", 0.662, 0.1615, 0.0131], ["C", 0.8296, 0.4974, 0.0146], ["C", 0.9956, 0.8288, 0.015], ["C", 0.9948, 0.328, 0.0143], ["Si", 0.165, 0.6654, 0.0567], ["Si", 0.3328, 0.9992, 0.0565], ["Si", 0.1664, 0.1662, 0.0568], ["Si", 0.3329, 0.4995, 0.0572], ["Si", 0.4983, 0.8329, 0.0571], ["Si", 0.4986, 0.3327, 0.057], ["Si", 0.6654, 0.666, 0.0571], ["Si", 0.8324, 0.9988, 0.0573], ["Si", 0.6655, 0.1653, 0.0567], ["Si", 0.8332, 0.4998, 0.0573], ["Si", 0.9995, 0.8326, 0.0574], ["Si", 0.9992, 0.3327, 0.0571], ["C", 0.1667, 0.5, 0.0712], ["C", 0.3333, 0.8333, 0.0712], ["C", 0.1667, 1.0, 0.0712], ["C", 0.3333, 0.3333, 0.0712], ["C", 0.5, 0.6667, 0.0712], ["C", 0.5, 0.1667, 0.0712], ["C", 0.6667, 0.5, 0.0712], ["C", 0.8333, 0.8333, 0.0712], ["C", 0.6667, 1.0, 0.0712], ["C", 0.8333, 0.3333, 0.0712], ["C", 0.0, 0.6667, 0.0712], ["C", 0.0, 0.1667, 0.0712], ["Si", 0.1667, 0.5, 0.1141], ["Si", 0.3333, 0.8333, 0.1141], ["Si", 0.1667, 1.0, 0.1141], ["Si", 0.3333, 0.3333, 0.1141], ["Si", 0.5, 0.6667, 0.1141], ["Si", 0.5, 0.1667, 0.1141], ["Si", 0.6667, 0.5, 0.1141], ["Si", 0.8333, 0.8333, 0.1141], ["Si", 0.6667, 1.0, 0.1141], ["Si", 0.8333, 0.3333, 0.1141], ["Si", 0.0, 0.6667, 0.1141], ["Si", 0.0, 0.1667, 0.1141], ["C", 0.1667, 0.6667, 0.1284], ["C", 0.3333, 0.0, 0.1284], ["C", 0.1667, 0.1667, 0.1284], ["C", 0.3333, 0.5, 0.1284], ["C", 0.5, 0.8333, 0.1284], ["C", 0.5, 0.3333, 0.1284], ["C", 0.6667, 0.6667, 0.1284], ["C", 0.8333, 0.0, 0.1284], ["C", 0.6667, 0.1667, 0.1284], ["C", 0.8333, 0.5, 0.1284], ["C", 0.0, 0.8333, 0.1284], ["C", 0.0, 0.3333, 0.1284], ["Si", 0.1667, 0.6667, 0.1712], ["Si", 0.3333, 0.0, 0.1712], ["Si", 0.1667, 0.1667, 0.1712], ["Si", 0.3333, 0.5, 0.1712], ["Si", 0.5, 0.8333, 0.1712], ["Si", 0.5, 0.3333, 0.1712], ["Si", 0.6667, 0.6667, 0.1712], ["Si", 0.8333, 0.0, 0.1712], ["Si", 0.6667, 0.1667, 0.1712], ["Si", 0.8333, 0.5, 0.1712], ["Si", 0.0, 0.8333, 0.1712], ["Si", 0.0, 0.3333, 0.1712], ["C", 1.0, 0.5, 0.1853], ["C", 0.1667, 0.8333, 0.1853], ["C", 0.0, 0.0, 0.1853], ["C", 0.1667, 0.3333, 0.1853], ["C", 0.3333, 0.6667, 0.1853], ["C", 0.3333, 0.1667, 0.1853], ["C", 0.5, 0.5, 0.1853], ["C", 0.6667, 0.8333, 0.1853], ["C", 0.5, 1.0, 0.1853], ["C", 0.6667, 0.3333, 0.1853], ["C", 0.8333, 0.6667, 0.1853], ["C", 0.8333, 0.1667, 0.1853], ["Si", 1.0, 0.5, 0.2283], ["Si", 0.1667, 0.8333, 0.2283], ["Si", 0.0, 0.0, 0.2283], ["Si", 0.1667, 0.3333, 0.2283], ["Si", 0.3333, 0.6667, 0.2283], ["Si", 0.3333, 0.1667, 0.2283], ["Si", 0.5, 0.5, 0.2283], ["Si", 0.6667, 0.8333, 0.2283], ["Si", 0.5, 1.0, 0.2283], ["Si", 0.6667, 0.3333, 0.2283], ["Si", 0.8333, 0.6667, 0.2283], ["Si", 0.8333, 0.1667, 0.2283], ["C", 0.1667, 0.6667, 0.2425], ["C", 0.3333, 0.0, 0.2425], ["C", 0.1667, 0.1667, 0.2425], ["C", 0.3333, 0.5, 0.2425], ["C", 0.5, 0.8333, 0.2425], ["C", 0.5, 0.3333, 0.2425], ["C", 0.6667, 0.6667, 0.2425], ["C", 0.8333, 0.0, 0.2425], ["C", 0.6667, 0.1667, 0.2425], ["C", 0.8333, 0.5, 0.2425], ["C", 0.0, 0.8333, 0.2425], ["C", 0.0, 0.3333, 0.2425], ["H", 0.1667, 0.6667, 0.2668], ["H", 0.3333, 0.0, 0.2668], ["H", 0.1667, 0.1667, 0.2668], ["H", 0.3333, 0.5, 0.2668], ["H", 0.5, 0.8333, 0.2668], ["H", 0.5, 0.3333, 0.2668], ["H", 0.6667, 0.6667, 0.2668], ["H", 0.8333, 0.0, 0.2668], ["H", 0.6667, 0.1667, 0.2668], ["H", 0.8333, 0.5, 0.2668], ["H", 0.0, 0.8333, 0.2668], ["H", 0.0, 0.3333, 0.2668], ["O", 0.1674, 0.3289, 0.6587], ["O", 0.705, 0.7947, 0.7238], ["O", 0.5875, 0.3903, 0.7747], ["Lu", 0.4327, 0.1171, 0.921], ["Lu", 0.8465, 0.9153, 0.6857], ["Lu", 0.1925, 0.0122, 0.6886], ["Lu", 0.8423, 0.4868, 0.8706], ["O", 0.7164, 0.057, 0.8337], ["O", 0.4479, 0.9413, 0.8981], ["O", 0.5525, 0.218, 0.7191], ["O", 0.0081, 0.919, 0.7172], ["O", 0.5912, 0.9929, 0.7146], ["O", 0.3927, 0.7794, 0.8429], ["O", 0.6071, 0.8029, 0.9077], ["O", 0.2754, 0.1937, 0.7194], ["O", 0.8388, 0.6304, 0.9064], ["Lu", 0.8743, 0.5414, 0.6835], ["Hf", 0.9891, 0.796, 0.9318], ["O", 0.6649, 0.3401, 0.9645], ["O", 0.3175, 0.6517, 0.9632], ["O", 0.6686, 0.4065, 0.8378], ["Lu", 0.075, 0.1236, 0.7443], ["O", 0.1425, 0.8191, 0.9624], ["Lu", 0.0133, 0.6629, 0.805], ["O", 0.8247, 0.6653, 0.9639], ["Hf", 0.2559, 0.7499, 0.6916], ["Lu", 0.4654, 0.3347, 0.6897], ["O", 0.1142, 0.8424, 0.774], ["Hf", 0.4689, 0.0264, 0.7481], ["O", 0.9814, 0.0921, 0.8514], ["Lu", 0.3823, 0.3671, 0.7591], ["O", 0.7753, 0.5559, 0.724], ["O", 0.488, 0.9865, 0.9599], ["O", 0.665, 0.3371, 0.6601], ["Lu", 0.6196, 0.543, 0.8124], ["O", 0.1461, 0.8553, 0.901], ["Lu", 0.728, 0.9845, 0.7485], ["O", 0.6255, 0.7552, 0.8288], ["O", 0.2799, 0.667, 0.9046], ["Lu", 0.5064, 0.6633, 0.6947], ["O", 0.4287, 0.0775, 0.7889], ["O", 0.2182, 0.6467, 0.7922], ["Hf", 0.4504, 0.804, 0.9324], ["O", 0.0697, 0.6246, 0.7115], ["Lu", 0.8699, 0.7586, 0.7489], ["Lu", 0.1188, 0.0127, 0.8709], ["Hf", 0.6605, 0.1559, 0.6859], ["O", 0.6557, 0.8265, 0.6586], ["O", 0.8985, 0.1026, 0.7136], ["Lu", 0.6517, 0.4967, 0.9347], ["O", 0.8321, 0.3355, 0.7084], ["O", 0.3296, 0.1596, 0.9614], ["O", 0.5044, 0.0151, 0.6576], ["O", 0.8794, 0.3388, 0.8413], ["Lu", 0.8508, 0.923, 0.8189], ["O", 0.0144, 0.4896, 0.6579], ["O", 0.2136, 0.1711, 0.7843], ["O", 0.1658, 0.3383, 0.9634], ["O", 0.6955, 0.1763, 0.7665], ["Lu", 0.6763, 0.219, 0.8156], ["O", 0.9878, 0.9812, 0.9636], ["Lu", 0.0197, 0.3154, 0.6912], ["O", 0.5051, 0.5091, 0.6588], ["Lu", 0.157, 0.1711, 0.9348], ["Lu", 0.1382, 0.4759, 0.9291], ["O", 0.9701, 0.9547, 0.9096], ["O", 0.1724, 0.8323, 0.6582], ["O", 0.0311, 0.8964, 0.8279], ["Hf", 0.9271, 0.2258, 0.8709], ["O", 0.3365, 0.6692, 0.7211], ["O", 0.2831, 0.9747, 0.8462], ["O", 0.9424, 0.4057, 0.9007], ["Hf", 0.426, 0.7186, 0.802], ["Hf", 0.2449, 0.7905, 0.8708], ["O", 0.8283, 0.1679, 0.6587], ["O", 0.0905, 0.2805, 0.9032], ["O", 0.8199, 0.6862, 0.7952], ["O", 0.8913, 0.9689, 0.7726], ["O", 0.8305, 0.146, 0.963], ["Lu", 0.7986, 0.9673, 0.9325], ["O", 0.8405, 0.6937, 0.6588], ["O", 0.636, 0.829, 0.9641], ["O", 0.3396, 0.1705, 0.6569], ["Lu", 0.5932, 0.8998, 0.8659], ["O", 0.47, 0.485, 0.72], ["O", 0.9239, 0.4887, 0.7714], ["Lu", 0.7898, 0.2838, 0.9339], ["O", 0.4273, 0.5361, 0.7912], ["O", 0.5143, 0.8768, 0.7709], ["Hf", 0.7389, 0.379, 0.7479], ["O", 0.3447, 0.6783, 0.6591], ["O", 0.1279, 0.3488, 0.7378], ["Hf", 0.2214, 0.0044, 0.8025], ["O", 0.0281, 0.0104, 0.6568], ["O", 0.0524, 0.6498, 0.8524], ["O", 0.6296, 0.3114, 0.908], ["O", 0.4954, 0.4973, 0.9626], ["O", 0.2877, 0.1638, 0.9], ["Lu", 0.1374, 0.544, 0.75], ["O", 0.3072, 0.928, 0.7165], ["O", 0.9782, 0.47, 0.9617], ["O", 0.7664, 0.1028, 0.9]]}, "structure_after_r2scan": {"lattice_angstrom": [[9.228, 5.328, 0.0], [-9.228, 5.328, 0.0], [0.0, 0.0, 44.123]], "sites_fractional": [["Si", 0.0036, 0.4979, 0.6203], ["Si", 0.1674, 0.8324, 0.6208], ["Si", 0.0081, 0.0033, 0.6198], ["Si", 0.1686, 0.3337, 0.6223], ["Si", 0.337, 0.6688, 0.6215], ["Si", 0.3353, 0.1688, 0.6198], ["Si", 0.5017, 0.5043, 0.6216], ["Si", 0.6655, 0.8329, 0.6214], ["Si", 0.5002, 0.0028, 0.6208], ["Si", 0.6678, 0.3377, 0.6213], ["Si", 0.8349, 0.6739, 0.6214], ["Si", 0.8357, 0.1674, 0.621], ["C", 0.1692, 0.6669, 0.6071], ["C", 0.3333, 0.0002, 0.6066], ["C", 0.1705, 0.1704, 0.6061], ["C", 0.3344, 0.5016, 0.6075], ["C", 0.5013, 0.8362, 0.607], ["C", 0.5024, 0.3369, 0.6071], ["C", 0.6672, 0.6688, 0.6067], ["C", 0.8356, 0.0003, 0.6077], ["C", 0.6691, 0.1702, 0.6074], ["C", 0.8359, 0.5035, 0.6079], ["C", 0.0031, 0.8348, 0.6063], ["C", 0.0014, 0.3316, 0.6066], ["Si", 0.1673, 0.6667, 0.5641], ["Si", 0.3329, 0.9996, 0.564], ["Si", 0.1673, 0.1676, 0.5638], ["Si", 0.3333, 0.5001, 0.5645], ["Si", 0.5, 0.8335, 0.5642], ["Si", 0.5005, 0.3343, 0.5641], ["Si", 0.6665, 0.6669, 0.5641], ["Si", 0.8336, 0.9999, 0.5643], ["Si", 0.6672, 0.1675, 0.5642], ["Si", 0.8335, 0.5005, 0.5645], ["Si", 0.0006, 0.8333, 0.5639], ["Si", 0.0002, 0.3326, 0.564], ["C", 0.1667, 0.5, 0.5499], ["C", 0.3333, 0.8333, 0.5499], ["C", 0.1667, 1.0, 0.5499], ["C", 0.3333, 0.3333, 0.5499], ["C", 0.5, 0.6667, 0.5499], ["C", 0.5, 0.1667, 0.5499], ["C", 0.6667, 0.5, 0.5499], ["C", 0.8333, 0.8333, 0.5499], ["C", 0.6667, 1.0, 0.5499], ["C", 0.8333, 0.3333, 0.5499], ["C", 0.0, 0.6667, 0.5499], ["C", 0.0, 0.1667, 0.5499], ["Si", 0.1667, 0.5, 0.507], ["Si", 0.3333, 0.8333, 0.507], ["Si", 0.1667, 1.0, 0.507], ["Si", 0.3333, 0.3333, 0.507], ["Si", 0.5, 0.6667, 0.507], ["Si", 0.5, 0.1667, 0.507], ["Si", 0.6667, 0.5, 0.507], ["Si", 0.8333, 0.8333, 0.507], ["Si", 0.6667, 1.0, 0.507], ["Si", 0.8333, 0.3333, 0.507], ["Si", 0.0, 0.6667, 0.507], ["Si", 0.0, 0.1667, 0.507], ["C", 0.1667, 0.6667, 0.4927], ["C", 0.3333, 0.0, 0.4927], ["C", 0.1667, 0.1667, 0.4927], ["C", 0.3333, 0.5, 0.4927], ["C", 0.5, 0.8333, 0.4927], ["C", 0.5, 0.3333, 0.4927], ["C", 0.6667, 0.6667, 0.4927], ["C", 0.8333, 0.0, 0.4927], ["C", 0.6667, 0.1667, 0.4927], ["C", 0.8333, 0.5, 0.4927], ["C", 0.0, 0.8333, 0.4927], ["C", 0.0, 0.3333, 0.4927], ["Si", 0.1667, 0.6667, 0.4499], ["Si", 0.3333, 0.0, 0.4499], ["Si", 0.1667, 0.1667, 0.4499], ["Si", 0.3333, 0.5, 0.4499], ["Si", 0.5, 0.8333, 0.4499], ["Si", 0.5, 0.3333, 0.4499], ["Si", 0.6667, 0.6667, 0.4499], ["Si", 0.8333, 0.0, 0.4499], ["Si", 0.6667, 0.1667, 0.4499], ["Si", 0.8333, 0.5, 0.4499], ["Si", 0.0, 0.8333, 0.4499], ["Si", 0.0, 0.3333, 0.4499], ["C", 1.0, 0.5, 0.4357], ["C", 0.1667, 0.8333, 0.4357], ["C", 0.0, 0.0, 0.4357], ["C", 0.1667, 0.3333, 0.4357], ["C", 0.3333, 0.6667, 0.4357], ["C", 0.3333, 0.1667, 0.4357], ["C", 0.5, 0.5, 0.4357], ["C", 0.6667, 0.8333, 0.4357], ["C", 0.5, 1.0, 0.4357], ["C", 0.6667, 0.3333, 0.4357], ["C", 0.8333, 0.6667, 0.4357], ["C", 0.8333, 0.1667, 0.4357], ["Si", 1.0, 0.5, 0.3928], ["Si", 0.1667, 0.8333, 0.3928], ["Si", 0.0, 0.0, 0.3928], ["Si", 0.1667, 0.3333, 0.3928], ["Si", 0.3333, 0.6667, 0.3928], ["Si", 0.3333, 0.1667, 0.3928], ["Si", 0.5, 0.5, 0.3928], ["Si", 0.6667, 0.8333, 0.3928], ["Si", 0.5, 1.0, 0.3928], ["Si", 0.6667, 0.3333, 0.3928], ["Si", 0.8333, 0.6667, 0.3928], ["Si", 0.8333, 0.1667, 0.3928], ["C", 0.1667, 0.6667, 0.3785], ["C", 0.3333, 0.0, 0.3785], ["C", 0.1667, 0.1667, 0.3785], ["C", 0.3333, 0.5, 0.3785], ["C", 0.5, 0.8333, 0.3785], ["C", 0.5, 0.3333, 0.3785], ["C", 0.6667, 0.6667, 0.3785], ["C", 0.8333, 0.0, 0.3785], ["C", 0.6667, 0.1667, 0.3785], ["C", 0.8333, 0.5, 0.3785], ["C", 0.0, 0.8333, 0.3785], ["C", 0.0, 0.3333, 0.3785], ["H", 0.1667, 0.6667, 0.3543], ["H", 0.3333, 0.0, 0.3543], ["H", 0.1667, 0.1667, 0.3543], ["H", 0.3333, 0.5, 0.3543], ["H", 0.5, 0.8333, 0.3543], ["H", 0.5, 0.3333, 0.3543], ["H", 0.6667, 0.6667, 0.3543], ["H", 0.8333, 0.0, 0.3543], ["H", 0.6667, 0.1667, 0.3543], ["H", 0.8333, 0.5, 0.3543], ["H", 0.0, 0.8333, 0.3543], ["H", 0.0, 0.3333, 0.3543], ["Si", 0.9961, 0.495, 0.9996], ["Si", 0.1625, 0.829, 0.9996], ["Si", 0.998, 0.9957, 0.0012], ["Si", 0.166, 0.3342, 0.0007], ["Si", 0.3309, 0.6642, 0.0005], ["Si", 0.3332, 0.1644, 0.9993], ["Si", 0.4973, 0.4984, 0.9988], ["Si", 0.66, 0.8306, 0.0004], ["Si", 0.4968, 0.9976, 0.9987], ["Si", 0.6637, 0.3327, 0.0008], ["Si", 0.8321, 0.6673, 0.0012], ["Si", 0.8329, 0.162, 0.0007], ["C", 0.1632, 0.6628, 0.0137], ["C", 0.3312, 0.9972, 0.0133], ["C", 0.1658, 0.1653, 0.0136], ["C", 0.3328, 0.4994, 0.0144], ["C", 0.4958, 0.8325, 0.0144], ["C", 0.4973, 0.3318, 0.0141], ["C", 0.6637, 0.6654, 0.014], ["C", 0.8307, 0.9957, 0.0145], ["C", 0.6649, 0.1644, 0.0133], ["C", 0.8318, 0.4991, 0.0141], ["C", 0.999, 0.8315, 0.0151], ["C", 0.9976, 0.3303, 0.0146], ["Si", 0.1658, 0.6658, 0.0568], ["Si", 0.3331, 0.9994, 0.0566], ["Si", 0.1668, 0.1665, 0.0568], ["Si", 0.3336, 0.5, 0.057], ["Si", 0.499, 0.8333, 0.057], ["Si", 0.4993, 0.3331, 0.0568], ["Si", 0.6658, 0.6663, 0.0569], ["Si", 0.8328, 0.999, 0.0572], ["Si", 0.666, 0.1659, 0.0567], ["Si", 0.8333, 0.4999, 0.057], ["Si", 0.9999, 0.833, 0.0574], ["Si", 0.9996, 0.3329, 0.0571], ["C", 0.1667, 0.5, 0.0712], ["C", 0.3333, 0.8333, 0.0712], ["C", 0.1667, 1.0, 0.0712], ["C", 0.3333, 0.3333, 0.0712], ["C", 0.5, 0.6667, 0.0712], ["C", 0.5, 0.1667, 0.0712], ["C", 0.6667, 0.5, 0.0712], ["C", 0.8333, 0.8333, 0.0712], ["C", 0.6667, 1.0, 0.0712], ["C", 0.8333, 0.3333, 0.0712], ["C", 0.0, 0.6667, 0.0712], ["C", 0.0, 0.1667, 0.0712], ["Si", 0.1667, 0.5, 0.1141], ["Si", 0.3333, 0.8333, 0.1141], ["Si", 0.1667, 1.0, 0.1141], ["Si", 0.3333, 0.3333, 0.1141], ["Si", 0.5, 0.6667, 0.1141], ["Si", 0.5, 0.1667, 0.1141], ["Si", 0.6667, 0.5, 0.1141], ["Si", 0.8333, 0.8333, 0.1141], ["Si", 0.6667, 1.0, 0.1141], ["Si", 0.8333, 0.3333, 0.1141], ["Si", 0.0, 0.6667, 0.1141], ["Si", 0.0, 0.1667, 0.1141], ["C", 0.1667, 0.6667, 0.1284], ["C", 0.3333, 0.0, 0.1284], ["C", 0.1667, 0.1667, 0.1284], ["C", 0.3333, 0.5, 0.1284], ["C", 0.5, 0.8333, 0.1284], ["C", 0.5, 0.3333, 0.1284], ["C", 0.6667, 0.6667, 0.1284], ["C", 0.8333, 0.0, 0.1284], ["C", 0.6667, 0.1667, 0.1284], ["C", 0.8333, 0.5, 0.1284], ["C", 0.0, 0.8333, 0.1284], ["C", 0.0, 0.3333, 0.1284], ["Si", 0.1667, 0.6667, 0.1712], ["Si", 0.3333, 0.0, 0.1712], ["Si", 0.1667, 0.1667, 0.1712], ["Si", 0.3333, 0.5, 0.1712], ["Si", 0.5, 0.8333, 0.1712], ["Si", 0.5, 0.3333, 0.1712], ["Si", 0.6667, 0.6667, 0.1712], ["Si", 0.8333, 0.0, 0.1712], ["Si", 0.6667, 0.1667, 0.1712], ["Si", 0.8333, 0.5, 0.1712], ["Si", 0.0, 0.8333, 0.1712], ["Si", 0.0, 0.3333, 0.1712], ["C", 1.0, 0.5, 0.1853], ["C", 0.1667, 0.8333, 0.1853], ["C", 0.0, 0.0, 0.1853], ["C", 0.1667, 0.3333, 0.1853], ["C", 0.3333, 0.6667, 0.1853], ["C", 0.3333, 0.1667, 0.1853], ["C", 0.5, 0.5, 0.1853], ["C", 0.6667, 0.8333, 0.1853], ["C", 0.5, 1.0, 0.1853], ["C", 0.6667, 0.3333, 0.1853], ["C", 0.8333, 0.6667, 0.1853], ["C", 0.8333, 0.1667, 0.1853], ["Si", 1.0, 0.5, 0.2283], ["Si", 0.1667, 0.8333, 0.2283], ["Si", 0.0, 0.0, 0.2283], ["Si", 0.1667, 0.3333, 0.2283], ["Si", 0.3333, 0.6667, 0.2283], ["Si", 0.3333, 0.1667, 0.2283], ["Si", 0.5, 0.5, 0.2283], ["Si", 0.6667, 0.8333, 0.2283], ["Si", 0.5, 1.0, 0.2283], ["Si", 0.6667, 0.3333, 0.2283], ["Si", 0.8333, 0.6667, 0.2283], ["Si", 0.8333, 0.1667, 0.2283], ["C", 0.1667, 0.6667, 0.2425], ["C", 0.3333, 0.0, 0.2425], ["C", 0.1667, 0.1667, 0.2425], ["C", 0.3333, 0.5, 0.2425], ["C", 0.5, 0.8333, 0.2425], ["C", 0.5, 0.3333, 0.2425], ["C", 0.6667, 0.6667, 0.2425], ["C", 0.8333, 0.0, 0.2425], ["C", 0.6667, 0.1667, 0.2425], ["C", 0.8333, 0.5, 0.2425], ["C", 0.0, 0.8333, 0.2425], ["C", 0.0, 0.3333, 0.2425], ["H", 0.1667, 0.6667, 0.2668], ["H", 0.3333, 0.0, 0.2668], ["H", 0.1667, 0.1667, 0.2668], ["H", 0.3333, 0.5, 0.2668], ["H", 0.5, 0.8333, 0.2668], ["H", 0.5, 0.3333, 0.2668], ["H", 0.6667, 0.6667, 0.2668], ["H", 0.8333, 0.0, 0.2668], ["H", 0.6667, 0.1667, 0.2668], ["H", 0.8333, 0.5, 0.2668], ["H", 0.0, 0.8333, 0.2668], ["H", 0.0, 0.3333, 0.2668], ["O", 0.1627, 0.3292, 0.659], ["O", 0.7149, 0.8114, 0.7231], ["O", 0.5939, 0.4013, 0.7755], ["Lu", 0.4616, 0.1435, 0.9231], ["Lu", 0.8497, 0.9517, 0.6857], ["Lu", 0.1912, 0.0123, 0.6881], ["Lu", 0.8747, 0.5121, 0.8738], ["O", 0.7573, 0.0911, 0.8334], ["O", 0.4697, 0.968, 0.8987], ["O", 0.5553, 0.2226, 0.7189], ["O", 0.0104, 0.9393, 0.7165], ["O", 0.6017, 0.9987, 0.7133], ["O", 0.4156, 0.8068, 0.8437], ["O", 0.6251, 0.8274, 0.9064], ["O", 0.2803, 0.2011, 0.7186], ["O", 0.8546, 0.6553, 0.9061], ["Lu", 0.8762, 0.5453, 0.6839], ["Hf", 0.0059, 0.8168, 0.9323], ["O", 0.6639, 0.3373, 0.9633], ["O", 0.3316, 0.6649, 0.9631], ["O", 0.7463, 0.4618, 0.8335], ["Lu", 0.0845, 0.1407, 0.7441], ["O", 0.1484, 0.8218, 0.9629], ["Lu", 0.0011, 0.6646, 0.8074], ["O", 0.8357, 0.6736, 0.9638], ["Hf", 0.2622, 0.7495, 0.6914], ["Lu", 0.4658, 0.3358, 0.6892], ["O", 0.1004, 0.8359, 0.7736], ["Hf", 0.4701, 0.0268, 0.7462], ["O", 0.018, 0.1202, 0.8505], ["Lu", 0.3906, 0.3794, 0.7597], ["O", 0.8042, 0.5726, 0.7269], ["O", 0.4943, 0.9947, 0.9605], ["O", 0.6666, 0.3412, 0.6599], ["Lu", 0.6326, 0.5598, 0.8128], ["O", 0.1626, 0.8734, 0.9018], ["Lu", 0.7349, 0.9994, 0.7498], ["O", 0.6418, 0.777, 0.8297], ["O", 0.2981, 0.6881, 0.9047], ["Lu", 0.5191, 0.6709, 0.6952], ["O", 0.4109, 0.0719, 0.7836], ["O", 0.228, 0.6632, 0.7942], ["Hf", 0.4664, 0.8215, 0.9322], ["O", 0.0786, 0.6043, 0.7103], ["Lu", 0.8785, 0.7772, 0.7484], ["Lu", 0.1429, 0.0318, 0.8705], ["Hf", 0.6635, 0.1609, 0.6849], ["O", 0.6604, 0.8296, 0.6586], ["O", 0.9096, 0.1309, 0.7158], ["Lu", 0.6688, 0.5131, 0.9349], ["O", 0.8296, 0.3404, 0.7081], ["O", 0.3353, 0.1633, 0.962], ["O", 0.5039, 0.0155, 0.6578], ["O", 0.9452, 0.3788, 0.8433], ["Lu", 0.8661, 0.9434, 0.8195], ["O", 0.0079, 0.4883, 0.6571], ["O", 0.2177, 0.1789, 0.7845], ["O", 0.1693, 0.342, 0.9637], ["O", 0.7005, 0.1816, 0.7659], ["Lu", 0.7709, 0.2817, 0.8128], ["O", 0.9965, 0.9881, 0.9635], ["Lu", 0.0312, 0.3424, 0.6925], ["O", 0.5031, 0.5096, 0.6587], ["Lu", 0.1761, 0.1849, 0.9345], ["Lu", 0.1624, 0.4971, 0.9308], ["O", 0.9933, 0.9824, 0.9093], ["O", 0.1707, 0.8284, 0.6587], ["O", 0.0332, 0.8973, 0.8291], ["Hf", 0.9704, 0.2525, 0.8725], ["O", 0.3504, 0.6808, 0.7219], ["O", 0.2939, 0.9892, 0.8446], ["O", 0.9717, 0.4276, 0.9029], ["Hf", 0.4362, 0.7338, 0.8032], ["Hf", 0.2654, 0.8137, 0.871], ["O", 0.8315, 0.1633, 0.6594], ["O", 0.136, 0.315, 0.9025], ["O", 0.8207, 0.7049, 0.7939], ["O", 0.9016, 0.9879, 0.7732], ["O", 0.8346, 0.1519, 0.9633], ["Lu", 0.8131, 0.9807, 0.9325], ["O", 0.8377, 0.6864, 0.6581], ["O", 0.6454, 0.8368, 0.9635], ["O", 0.3389, 0.1707, 0.6567], ["Lu", 0.6179, 0.9346, 0.8655], ["O", 0.4913, 0.4938, 0.7205], ["O", 0.9157, 0.4659, 0.7767], ["Lu", 0.8122, 0.3007, 0.9344], ["O", 0.4378, 0.5505, 0.792], ["O", 0.5214, 0.8843, 0.7712], ["Hf", 0.7368, 0.3811, 0.7476], ["O", 0.3466, 0.6775, 0.6591], ["O", 0.1501, 0.3697, 0.7392], ["Hf", 0.2179, 0.0051, 0.8008], ["O", 0.0253, 0.0063, 0.6565], ["O", 0.0739, 0.6752, 0.8534], ["O", 0.6621, 0.3384, 0.9062], ["O", 0.5023, 0.4993, 0.962], ["O", 0.3152, 0.1822, 0.9005], ["Lu", 0.1496, 0.5563, 0.7526], ["O", 0.3059, 0.9273, 0.7158], ["O", 0.9883, 0.4776, 0.9623], ["O", 0.7998, 0.128, 0.9001]]}, "definitions": "The barrier for holes is the channel's valence edge less the insulator's, and that for electrons is the insulator's conduction edge less the channel's. By our own rule, the glass's valence edge passes over one filled level for every 20 anions, which in oxides usually puts it 0.2 to 0.7 eV under the highest, and with nitrogen can put it further. Its conduction edge passes over up to as many empty levels that are spread over fewer than ten atoms.", "run_times": ["r²SCAN and HSE06 on the channel's crystal (8 atoms): 8 s on 16 vCPUs (Intel Xeon).", "melt, quench and vibrations of the glass with PET-MAD, 6 runs (98 atoms): 1,496 to 2,487 s each on 4 vCPUs (AMD EPYC, Intel Xeon).", "r²SCAN relaxation of the glass in the DFT code, 6 runs (98 atoms): 164 to 827 s each on 16 vCPUs (AMD EPYC, Intel Xeon).", "levels of the glass in the DFT code, once with HSE06 and twice with dielectric-dependent PBE0, 6 runs (98 atoms): 479 to 1,295 s each on 16 vCPUs (AMD EPYC, Intel Xeon).", "melt and quench of the insulator on the channel with PET-MAD, 10 runs (270 atoms): 1,225 to 4,466 s each on 16 vCPUs (AMD EPYC, Intel Xeon).", "r²SCAN relaxation of the stack in the DFT code, 10 runs (366 atoms): 213 to 1,420 s each on 16 vCPUs (AMD EPYC, Intel Xeon)."]}